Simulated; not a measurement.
{"formula": "BiCoFeO5", "space_group": "Pbam", "property": "orbital make-up of the electronic states", "method": {"name": "r²SCAN+U (U = 2.3 eV on Co and 2.5 eV on Fe), with Löwdin's projections of the states", "program": "our DFT code", "known_error": "In our tests on eleven compounds of Cr to Ni, VASP's U, which acts on other orbitals than our DFT code's, gave the d states 1 to 9 points more of the valence edge, in one made the lowest empty state another band's, and moved the d states' centre up by up to 0.4 eV and the anion's p down by up to 0.6 in the five where those were compared, while another choice of orbitals often changes a share by 10 to 60% of itself."}, "notes": ["Our DFT code projects the states on free atoms' orbitals, made orthogonal by Löwdin's method, and our own script averages over energy, so counts and shares are approximate.", "A shell's centre is the mean energy of the middle 80% of its filled states, over all its element's atoms, and its marks are the means around their 10% and 90% points. Its count includes its share of the bonds, so a formally empty shell has one too.", "What a shell has below the lowest energy that is counted, as in the 2s bands of N, O and F, is left out, so its count can be short.", "Energies are from the Fermi level, and states are counted down to −12 eV, or −17 for Bi 6s. A shell may have gaps between its marks, so its centre is a mean and needn't be a level. Weight in a distant band can pull a mark far out, and the centre too.", "The U lowers the filled states of the shell that it acts on and raises the empty ones, so these figures depend on its size.", "Densities of states are of both spins, and are converged to about 5%, except beside narrow peaks and in dips. Those at the Fermi level are averaged over about 0.1 eV, so beside a steep edge they take in its tail.", "The rest of the states lies in shells that aren't named, such as most elements' outer s, or in no orbital, as between the atoms. Most metals' empty p shells aren't projected on, so their neighbours' counts and shares take in part of that weight.", "These states are calculated without spin–orbit coupling, which would split Bi 6p.", "The remaining notes are on the crystal's structure and ground state.", "r²SCAN+U can choose the wrong magnetic order, or give one to a crystal that really has none."], "caution": "The crystal's structure or ground state is in some doubt; see the notes after the results.", "structure": {"cell": {"a": 7.372, "b": 8.444, "c": 5.729}, "sites": [["Bi", "4g", 0.151, 0.3335, 0], ["Co", "4e", 0, 0, 0.2508], ["Fe", "4h", 0.1207, 0.6483, 0.5], ["O", "4f", 0, 0.5, 0.2758], ["O", "4g", 0.1552, 0.0627, 0], ["O", "4h", 0.1433, 0.0756, 0.5], ["O", "8i", 0.1156, 0.8016, 0.2461]], "relaxed_in": "r²SCAN+U (U = 2.3 eV on Co and 2.5 eV on Fe)", "starting_structure": "a guess, made by putting other elements into another crystal's structure, and relaxing or resizing it with learned potentials"}, "values": {"filled_shells": {"Bi 6s": {"electrons_per_atom": 1.6, "centre_eV": -8.77, "lower_mark_eV": -10.5, "upper_mark_eV": -1.3}, "Bi 6p": {"electrons_per_atom": 1.2, "centre_eV": -4.55, "lower_mark_eV": -6.6, "upper_mark_eV": -1.8}, "Co 3d": {"electrons_per_atom": 7.1, "centre_eV": -2.66, "lower_mark_eV": -5.3, "upper_mark_eV": -0.8}, "Fe 3d": {"electrons_per_atom": 5.7, "centre_eV": -5.77, "lower_mark_eV": -7.1, "upper_mark_eV": -1.8}, "O 2p": {"electrons_per_atom": 5.0, "centre_eV": -3.4, "lower_mark_eV": -6.2, "upper_mark_eV": -1.0}}, "states_at_the_fermi_level_per_eV_per_atom": 0.17, "mean_states_per_eV_per_atom_in_ranges_from_the_fermi_level": {"−1.5 to 0 eV": 0.62, "−0.3 to 0 eV": 0.2, "0 to 0.3 eV": 0.22, "0 to 1.5 eV": 0.083}, "shares_at_the_fermi_level_percent": {"O 2p": 62, "Bi 6s": 14, "Co 3d": 12, "Fe 3d": 7, "Bi 6p": 2, "the rest": 2}, "states_at_the_fermi_level_per_eV_per_atom_of_its_element": {"Bi 6s": 0.19, "Bi 6p": 0.027, "Co 3d": 0.16, "Fe 3d": 0.096, "O 2p": 0.17}}, "ground_state": {"method": "r²SCAN+U", "program": "our DFT code", "energy_above_hull_meV_per_atom": 29, "magnetic_order": "antiferromagnetic"}, "notes_on_the_results": {"notes": ["Within 1.5 eV of the Fermi level the density of states, per eV and atom and averaged over about 0.1 eV, is highest (0.89) at −0.90 eV. Within 1.5 eV of the Fermi level it is lowest (0.000) at +1.45 eV.", "The remaining notes are on the crystal's structure and ground state.", "The electrons with a U may settle in several states, and this is the lowest that a search found in this cell.", "The crystal comes out as a metal with its U, which suits insulators: a U favours moments, and an order of charges or orbitals that would open a gap can be missed."]}, "run_times": {"this_property": ["Our DFT code, r²SCAN+U single point with density of states (64 atoms, 75 k-points, 432-point k-mesh for the density of states, spin-polarised): 9.2 min on 16 vCPUs (AMD EPYC)."]}}